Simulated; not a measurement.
{"formula": "Sc4O4S3", "space_group": "Amm2", "property": "Bader charges", "method": {"name": "r²SCAN, with Bader's analysis of the density", "program": "our DFT code", "known_error": "In our tests on over 100 crystals, our DFT code's and VASP's mean charges of an element differed by 0.01 e in the median, and by about 0.3 e at most, in perchlorates, where our DFT code's match a calculation with all the electrons."}, "notes": ["Sites are numbered by element in the order of the structure's list, and are given only where an element's atoms differ by 0.05 e or more.", "A Bader charge is not an oxidation state: in a salt it's usually smaller, and in an alloy it also counts how the atoms share the space.", "Our own script averages the atoms' charges, and gives any maximum of the density on a bond between two like atoms of a non-metal or metalloid to those atoms.", "The remaining notes are on the crystal's structure and ground state.", "The gap in r²SCAN is typically 20 to 30% too narrow, by our tests."], "values": {"mean_charges_e": {"Sc": 2.04, "O": -1.35, "S": -0.92}, "charges_of_unlike_sites_e": {"S1": -1.26, "S2": -0.76}, "mean_basin_volumes_Å3": {"Sc": 9.1, "O": 12.3, "S": 23.3}}, "structure": {"cell": {"a": 7.825, "b": 3.513, "c": 11.323}, "sites": [["Sc", "2a", 0, 0, 0], ["Sc", "2b", 0.5, 0, 0.0134], ["Sc", "4c", 0.2381, 0, 0.677], ["O", "2a", 0, 0, 0.5928], ["O", "2b", 0.5, 0, 0.6139], ["O", "4c", 0.2459, 0, 0.0767], ["S", "2a", 0, 0, 0.3191], ["S", "4c", 0.3642, 0, 0.3436]], "relaxed_in": "r²SCAN", "starting_structure": "a calculated one from the Alexandria database"}, "ground_state": {"method": "r²SCAN", "program": "our DFT code", "energy_above_hull_meV_per_atom": 52, "magnetic_order": "none"}, "run_times": {"this_property": ["Our DFT code, r²SCAN single point with Bader charges (11 atoms, 288 k-points): 18 s on 4 vCPUs (AMD EPYC)."]}}